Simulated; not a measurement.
{"formula": "KNaPdF6", "space_group": "P312", "property": "effective masses", "method": {"name": "r²SCAN without spin–orbit coupling or phonons, as the bare bands' conductivity masses, averaged over each edge's carriers at 300 K", "program": "The DFT code and BoltzTraP2 26.3.1"}, "notes": ["A carrier's mass is the harmonic mean over directions.", "The distance to the next band is the least at one k-point, among the states within 0.1 eV of the edge.", "The remaining notes are on the crystal's structure and ground state.", "In our tests on compounds of Rh, Ir, Pd, Pt or Au with oxygen or a halogen, the gap in r²SCAN was typically 30 to 50% narrower than HSE06's, which may itself be too wide."], "caution": "Some of these results are doubtful; see the notes after them.", "values": {"electron_mass_mₑ": 21, "electron_masses_by_direction_mₑ": {"in the ab plane": 25, "along c": 16}, "electron_density_of_states_mass_mₑ": 26, "effective_density_of_conduction_states_at_300_K_per_cm3": 3.4e+21, "conduction_bottom_at": "L", "distance_to_the_next_conduction_band_eV": 0.0, "hole_mass_mₑ": 15, "hole_masses_by_direction_mₑ": {"in the ab plane": 18, "along c": 11}, "hole_density_of_states_mass_mₑ": 21, "effective_density_of_valence_states_at_300_K_per_cm3": 2.4e+21, "valence_top_at": "L", "distance_to_the_next_valence_band_eV": 0.01}, "structure": {"cell": {"a": 5.629, "c": 5.488}, "sites": [["K", "1a", 0, 0, 0], ["Na", "1d", "1/3", "2/3", 0.5], ["Pd", "1f", "2/3", "1/3", 0.5], ["F", "6l", 0.3895, 0.0487, 0.6978]], "relaxed_in": "r²SCAN", "starting_structure": "a calculated one from the Alexandria database"}, "ground_state": {"method": "r²SCAN", "program": "dft", "energy_above_hull_meV_per_atom": 20, "magnetic_order": "none"}, "notes_on_the_results": {"on_the_method": {"known_error": "We have no test on bands as narrow as its electrons' and holes', whose masses depend strongly on the functional, and whose real carriers often hop as small polarons."}}, "run_times": {"this_property": ["r²SCAN single point with band energies, 3 runs (9 atoms, 80 k-points): from 9 s (bands at 130 k-points) to 19 s (bands at 65 k-points) on 4 vCPUs, summing to 37 s.", "r²SCAN single point with band energies, 2 runs (9 atoms, 80 k-points, bands at 320 k-points): 8 to 30 s each on 16 vCPUs.", "BoltzTraP2, band interpolation and Boltzmann transport (9 atoms, 5 bands, 159 irreducible k-points): 4 s on 4 vCPUs (AMD EPYC).", "Together these used 13 vCPU-minutes."]}}